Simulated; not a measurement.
{"formula": "Nb4Ru5Ir4", "space_group": "I4/m", "property": "Mössbauer parameters", "of": {"nucleus": "99Ru"}, "method": {"name": "r²SCAN", "program": "dft", "known_error": "In our tests its isomer shifts missed 11 measured ones by 0.06 mm/s on average, of a range of 1.9."}, "notes": ["The parameters are for atoms at rest. Velocities are for the γ ray of 89.4 keV. The coupling is eQVzz, for the excited level's tabulated quadrupole moment Q of +231 mb (Stone, IAEA, INDC(NDS)-0833, 2021). A site's number counts its element's sites in the structure's order.", "The isomer shift is against Ru metal, from the density at the nucleus by a straight line that is fitted to the measured shifts of 11 sites. Four of those are complex ions, which we calculated in salts of our own choice. We haven't compared this nucleus's calculated couplings with measured ones.", "Spin–orbit coupling is left out, which can move the gradients at and beside Ir. In our tests it moved some heavy elements' by next to nothing, and Bi's in Bi₂Se₃ by over half.", "Where the asymmetry is near 1, the signs and Vzz's axis say little."], "values": {"sites": {"Ru1": {"isomer_shift_mm_per_s": 0.11, "quadrupole_coupling_mm_per_s": -0.29, "Vzz_1e21_V_per_m2": -3.79, "asymmetry": 0, "Vzz_axis": "along c"}, "Ru2": {"isomer_shift_mm_per_s": -0.02, "quadrupole_coupling_mm_per_s": 0.21, "Vzz_1e21_V_per_m2": 2.77, "asymmetry": 0.86, "Vzz_axis": "at right angles to c"}}, "mean_isomer_shift_mm_per_s": 0.01}, "structure": {"cell": {"a": 10.012, "c": 3.892}, "sites": [["Nb", "8h", 0.1385, 0.2218, 0], ["Ru", "2a", 0, 0, 0], ["Ru", "8h", 0.3082, 0.4646, 0], ["Ir", "8h", 0.0804, 0.6113, 0]], "relaxed_in": "r²SCAN", "starting_structure": "a calculated one from the Alexandria database"}, "ground_state": {"method": "r²SCAN", "program": "dft", "energy_above_hull_meV_per_atom": 89, "magnetic_order": "none"}, "notes_on_the_results": {"notes": ["By Löwdin's projections, Ru1's d orbitals hold 7.25 electrons, and dxy + dx²−y² − (dxz + dyz)/2 − dz² is +0.01, with z along the axis of Vzz; Ru2's d orbitals hold 7.28 electrons, and dxy + dx²−y² − (dxz + dyz)/2 − dz² is 0.00, with z along the axis of Vzz. These counts move charge from anions to cations, so they compare only between sites with like neighbours, and to about 0.03 electron. A positive imbalance makes Vzz more positive, but uneven p orbitals, which aren't counted, often outweigh it."]}, "run_times": {"this_property": ["r²SCAN single point with electric field gradients, 2 runs (13 atoms): 22 s (648 k-points) and 26 s (1,029 k-points) on 16 vCPUs (Intel Xeon).", "r²SCAN single point (13 atoms, 648 k-points): 27 s on 16 vCPUs (Intel Xeon).", "Together these used 20 vCPU-minutes."]}}